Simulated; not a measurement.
{"formula": "BeTe", "space_group": "F-43m", "property": "point defect", "of": {"defect": "Ga on Be's site"}, "method": {"name": "r²SCAN supercell at one k-point, searched from several starting structures in PBEsol, corrected for its size, and set against HSE06's band edges", "program": "VASP 6.6.1, with our DFT code for the band edges and the permittivity, and pydefect 0.10.1 for the correction", "known_error": "Twenty donors' levels were 0.15 eV from measured ones on average, but the seven deeper than 0.1 eV were 0.4 off and the worst 1.4; formation energies were 0.5 eV off for Schottky and Frenkel pairs, nearly all in halides, and a like calculation of neutral oxygen vacancies was 0.8 eV off."}, "notes": ["Charges from +1 to −1 were calculated, in a supercell of 54 atoms whose images lie 12.0 Å apart. There, at one mean-value k-point, away from Γ, VASP relaxed ten defect structures with PBEsol, and then, with r²SCAN, the best at each charge that the defect held. A relaxation stops, often at its first step in the second functional, once it is predicted to gain under 4 meV more in the first or 8 meV in the second, and that gain is counted. One that runs out of steps may have up to 50 meV left. The size correction (after Kumagai and Oba) uses a static permittivity of 8.2.", "The remaining notes are on the crystal's structure and ground state.", "The gap in r²SCAN is typically 20 to 30% too narrow, by our tests.", "With spin–orbit coupling a gap in r²SCAN is usually too narrow, so it needn't be nearer the real one than the gap without."], "caution": "Some of these results are doubtful; see the notes after them.", "values": {"host_band_gap_eV": 2.7, "stable_charges": null, "transition_levels": [{"charges": "+1/0", "above_valence_band_eV": null, "below_conduction_band_eV": null}, {"charges": "0/-1", "above_valence_band_eV": null, "below_conduction_band_eV": null}], "formation_energy_with_fermi_level_at_valence_band_top_eV": {"+1": -0.43, "0": null, "-1": 3.83}, "formation_energy_with_fermi_level_in_mid_gap_eV": null, "growth_for_these_energies": {"favours_the_defect": "most", "chemical_potentials_from_elements_at_0_K_eV": {"Ga": -0.63, "Be": -0.67}, "in_equilibrium_with": ["solid GaTe from the Materials Project"]}, "unpaired_electrons": {"+1": 0, "0": 1, "-1": 0}}, "structure": {"cell": {"a": 5.658}, "sites": [["Be", "4a", 0, 0, 0], ["Te", "4c", 0.25, 0.25, 0.25]], "relaxed_in": "r²SCAN", "starting_structure": "a calculated one from the Materials Project"}, "ground_state": {"method": "r²SCAN", "program": "our DFT code", "energy_above_hull_meV_per_atom": 0, "magnetic_order": "none"}, "notes_on_the_results": {"notes": ["Aligned by the mean electrostatic potential, HSE06's valence-band top lies 0.29 eV below r²SCAN's, and its conduction-band bottom 0.04 eV above r²SCAN's, whose gap is 2.37 eV with the supercell's settings. These values leave out spin–orbit coupling, which narrows the ground state's gap by 0.29 eV. Unless it is said below, a deep level stays put while those edges move, so its depth changes by that edge's shift.", "The charges' crossing (+1/−1) lies 2.13 eV above the valence-band top.", "At a charge of +1, it has 4 Te at 2.57 Å, where Be had 4 Te at 2.45 Å. At a charge of −1, it has 6 Te at 2.73 to 3.24 Å and 3 Be at 2.74 Å, where Be had 4 Te at 2.45 Å, and lies 1.9 Å off the site. At a charge of 0 the defect has the localised electron. 37% of its orbital is on one Ga, with 46% in all on four Te nearby. The Ga's 4 bonds to Te, of 2.57 Å, lengthen by 0.10 Å.", "The following capture's numbers are only for information, and aren't settled, since the energy of one of its two charges isn't. At a charge of 0 the defect can capture a hole from the valence-band top, which frees 1.86 eV. The atoms then move, by 3.0 amu^½ Å in mass-weighted distance, and give 0.27 eV to phonons, so the emission peaks at 1.60 eV. Of that relaxation, 0.03 eV is the correction for the cell's size, mostly for the ions' polarisation beyond it. The motion and its forces are only those within the cell. By the forces that set off that motion, the phonons' mean energy is 35 meV, and so the Huang–Rhys factor is 7.7. That makes the band 0.23 eV wide at half its height in the cold, and 0.30 eV at 300 K. The two states' parabolas cross 2.4 eV up, which is the classical barrier to capture without light. Any error in HSE06's gap passes into these energies.", "At a charge of 0 the electron is loosely trapped. In our tests such ones came out up to 1.1 eV deeper than in HSE06, so that charge's energy and levels aren't settled. That charge may be the lowest in mid-gap, so the energy there isn't settled.", "These numbers aren't settled, and are only for information. The charges that came out stable are +1, 0 and −1. With the Fermi level at the valence-band top, the formation energy came out at 1.43 eV at a charge of 0. A localised carrier's energy is from an orbital of the distorted cell without it, and moves with its band edge from r²SCAN to HSE06. Counted from the valence-band top, the runs put the level (+1/0) at 1.86 eV and the level (0/−1) at 2.40 eV. In mid-gap the formation energy came out at 0.91 eV.", "With the Fermi level less than 0.43 eV above the valence-band top its energy is below zero, so it would form until it had pushed the Fermi level back.", "Only the nearest neighbours are listed, so longer bonds may be left out. HSE06 often makes so wide a gap too narrow, by a few tenths of an eV or, in the widest, by over 2 eV, so levels may lie further from one edge or both than is given, and one just inside the true gap may be missed. The edges' error also passes into the formation energies of charged states, and of those with a shallow or localised carrier."]}, "run_times": {"this_property": ["Our DFT code, r²SCAN single point (2 atoms, 6×6×6 k-mesh): 3 s on 4 vCPUs (Intel Xeon).", "Our DFT code, HSE06 single point (2 atoms, 6×6×6 k-mesh): 4 s on 16 vCPUs (Intel Xeon).", "Our DFT code, r²SCAN single point with band energies (2 atoms, 7×7×7 k-mesh, bands at 4 k-points): 6 s on 4 vCPUs (Intel Xeon).", "Our DFT code, r²SCAN DFPT Γ-point phonons, permittivity and Born charges with their ground state (2 atoms, 6×6×6 k-mesh, 6×6×6 k-mesh for the density and further k-points of its own for the field's response): 9 s on 4 vCPUs (Intel Xeon).", "pydefect, finite-size charge corrections, 15 runs: 2 to 3 s each on 4 vCPUs (AMD EPYC), summing to 34 s.", "Its runs, timed or not, include those on the perfect crystal, and any on an element, but not those behind its hull of competing phases."]}}